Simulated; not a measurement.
{"formula": "Cs3Hg2CdCl9", "space_group": "P-3m1", "property": "spin–orbit splittings at the band edges", "method": {"name": "r²SCAN with spin–orbit coupling", "program": "dft", "known_error": "In our tests on 11 semiconductors with no atom heavier than tellurium, r²SCAN's split-off energies were typically 5% under the measured ones (in Carrier and Wei, arXiv:cond-mat/0403409), while its gaps are usually too narrow, and its spin splittings have had only one test against measurement (Sakano et al., arXiv:1205.3005)."}, "notes": ["The bands, and so the gap, were made self-consistent with spin–orbit coupling, with no atom moved.", "The crystal has an inversion, which with time reversal keeps every level twofold, so no band's spins are split."], "caution": "The crystal's structure or ground state is in some doubt; see the notes after the results.", "structure": {"cell": {"a": 7.439, "c": 9.113}, "sites": [["Cs", "1a", 0, 0, 0], ["Cs", "2d", "1/3", "2/3", 0.3328], ["Hg", "2d", "1/3", "2/3", 0.8315], ["Cd", "1b", 0, 0, 0.5], ["Cl", "3e", 0.5, 0, 0], ["Cl", "6i", 0.1652, 0.8348, 0.6645]], "relaxed_in": "r²SCAN+rVV10", "starting_structure": "a calculated one from the Alexandria database"}, "values": {"r²SCAN_gap_without_the_coupling_eV": 0.61, "r²SCAN_gap_with_the_coupling_eV": 0.57, "valence_top_at": "A", "conduction_bottom_at": "Γ", "valence_spin_splitting_meV": 0, "valence_spin_splitting_coefficient_α_eV_Å": 0, "conduction_spin_splitting_meV": 0, "conduction_spin_splitting_coefficient_α_eV_Å": 0}, "ground_state": {"method": "r²SCAN+rVV10", "program": "dft", "energy_above_hull_meV_per_atom": 7, "magnetic_order": "none"}, "notes_on_the_results": {"notes": ["Without the coupling, neither edge is a threefold level that lies clear of the other bands, so no split-off energy is given.", "The remaining notes are on the crystal's structure and ground state.", "At its size, the gap in r²SCAN+rVV10 is typically 20 to 40% too narrow, by our tests, and can be under half the real one."]}, "run_times": {"this_property": ["r²SCAN single point, 2 runs (15 atoms): 8 s (18 k-points) and 17 s (100 k-points) on 4 vCPUs (Intel Xeon).", "r²SCAN single point with band energies (15 atoms, 72 k-points, bands at 38 k-points): 10 s on 16 vCPUs (Intel Xeon).", "r²SCAN single point with band energies, 4 runs (15 atoms, 72 k-points): from 15 s (bands at 6 k-points) to 23 s (bands at 12 k-points) on 4 vCPUs (Intel Xeon), summing to 77 s.", "r²SCAN+SOC single point with band energies (15 atoms, 36 k-points, with a search for the band edges over many further k-points): 15 s on 16 vCPUs (Intel Xeon).", "Together these used 13 vCPU-minutes."]}}